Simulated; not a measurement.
{"formula": "MgB4O7", "space_group": "Cmcm", "property": "surface energy and band edges", "of": {"face": "(1 0 0)", "termination": "O, with B at 0.84 Å beneath it as cut"}, "method": {"name": "r²SCAN on a slab, with HSE06 for the band edges that are marked so", "program": "dft", "known_error": "In our tests on ten faces, ionisation energies were on average 0.4 eV off in HSE06 and 0.8 in r²SCAN, and up to 1.1 and 1.7 too low (MgO), and seven faces' affinities 0.3 and 0.4 eV off on average, and up to 0.9 and 1.2; the surface energy is untested."}, "notes": ["The band edges are the crystal's own, and leave out the face's states in the gap.", "The cut isn't flat, but goes round some atoms.", "The cut breaks 12.0 B–O (1.57 Å) bonds per nm², for the two new faces together.", "The slab is bare and stoichiometric. A learned potential (PET-OMat) chose its cut and starting positions, from which r²SCAN relaxed it, with its middle held. A reconstruction may have been missed.", "The remaining notes are on the crystal's structure and ground state.", "The gap in r²SCAN is typically 20 to 30% too narrow, by our tests."], "caution": "Some of these results are doubtful; see the notes after them.", "values": {"surface_energy_J_per_m2": 0.93, "ionisation_energy_eV": 10.2, "electron_affinity_eV": 2.53, "ionisation_energy_hse06_eV": 11.14, "electron_affinity_hse06_eV": 2.2, "gap_at_face_eV": 5.9, "filled_surface_states_above_valence_top_eV": 1.27, "empty_surface_states_below_conduction_bottom_eV": 0.49, "tensile_surface_stress_averaged_over_directions_N_per_m": 2.3, "outer_atoms_move_out_from_slab_middle_A": {"O": 0.06}}, "structure": {"cell": {"a": 10.817, "b": 6.512, "c": 5.138}, "sites": [["Mg", "4c", 0, 0.2305, 0.25], ["B", "8e", 0.2968, 0, 0], ["B", "8g", 0.1174, 0.8045, 0.25], ["O", "4c", 0, 0.9181, 0.25], ["O", "8g", 0.219, 0.9761, 0.25], ["O", "16h", 0.1282, 0.3181, 0.5202]], "relaxed_in": "r²SCAN", "starting_structure": "a calculated one from the Alexandria database", "slab": {"atoms": 72, "thickness_A": 16.2, "surface_cell": {"a": 5.14, "b": 6.51, "gamma": 90.0}}}, "ground_state": {"method": "r²SCAN", "program": "dft", "energy_above_hull_meV_per_atom": 21, "magnetic_order": "none"}, "notes_on_the_results": {"notes": ["The face's states suggest that broken B–O bonds are left dangling, and a face that rebonds can have a far lower energy and other band edges.", "The gap is wider than any in our tests, so the band edges may be off by more than in those.", "The remaining notes are on the crystal's structure and ground state.", "The crystal lies 21 meV per atom above another structure of this formula, one from the Materials Project in space group Pbca."]}, "run_times": {"this_property": ["The learned potential PET-OMat, first guess at the structure, which DFT may not use (24 atoms): 13 s on 4 vCPUs (AMD EPYC).", "The learned potential PET-OMat, screening and relaxations of candidate slabs, 4 runs: from 3.3 min (at most 128 atoms, 1 face) to 13 min (at most 128 atoms, 13 faces) on 16 vCPUs (AMD EPYC), summing to 27 min.", "r²SCAN relaxation in a fixed cell, 8 runs (cell with vacuum): from 10 s (48 atoms, 12 k-points, 7 steps) to 1.7 min (192 atoms, 4 k-points, 8 steps) on 16 vCPUs, summing to 4.8 min.", "r²SCAN single point, 9 runs (cell with vacuum): from 8 s (48 atoms, 16 k-points) to 60 s (120 atoms, 8 k-points) on 16 vCPUs, summing to 4.8 min.", "r²SCAN single point, 6 runs: from 13 s (24 atoms, 80 k-points) to 38 s (48 atoms, 16 k-points, cell with vacuum) on 4 vCPUs (Intel Xeon), summing to 2.1 min.", "r²SCAN single point with band energies, 4 runs (cell with vacuum): from 44 s (72 atoms, 16 k-points, bands at 22 k-points) to 2.3 min (192 atoms, 8 k-points, bands at 18 k-points) on 16 vCPUs, summing to 5.4 min.", "r²SCAN single point with band energies, 2 runs (24 atoms, bands at 1 k-point): 7 s (36 k-points) and 8 s (48 k-points) on 4 vCPUs (Intel Xeon).", "HSE06 single point with band energies (24 atoms, 36 k-points, bands at 2 k-points): 13 s on 16 vCPUs (Intel Xeon).", "HSE06 single point, 4 runs (cell with vacuum): from 24 s (48 atoms, 6 k-points) to 3.8 min (120 atoms, 3 k-points) on 16 vCPUs (Intel Xeon), summing to 7.9 min.", "Together these used 13 vCPU-hours.", "These runs were for 4 cuts of its faces together."]}}